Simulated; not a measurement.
{"title": "Diffusion of Sb through C49 TiSi₂, by Si vacancies", "series": ["Guests in C49 TiSi₂, on the Si site", "Sb in silicides, on a non-metal's site"], "method": "Plane-wave PAW DFT in our DFT code, in a neutral periodic cell of the ideal crystal, of fixed size, at 0 K, with no zero-point energy or spin–orbit coupling. The learned potential PET-OMat-S 1.0 proposed starting structures, and gives none of the values. r²SCAN relaxed them with quicker settings: a 2×2×2 k-mesh, a smearing of 0.2 eV, coarser grids, larger cores for a host's late metals, and plane waves that fade out around 390 eV. r²SCAN's energies are single points at those structures, on a 5×5×5 mesh (interpolated from a coarser one) with that cutoff at 390 eV and a search for lower electronic and magnetic states, and are extrapolated from a smearing of 0.1 eV to none. PBEsol, RPBE and optB86b-vdW gave single points on the coarse mesh, with spin only where r²SCAN has moments and with those structures stretched to each one's own lattice, and take r²SCAN's correction for the mesh.", "search": "The potential found 26 forms and tried 80 paths between them. r²SCAN then made 19 relaxations, screened the saddles that could matter by single points, and made 10 climbing-image elastic bands, from bent starts. No saddle's vibrations were calculated. The search allows one vacancy, within 4.8 Å of the guest, and at most one host atom on a wrong site, so it leaves out clusters of vacancies. This is diffusion through the perfect lattice, while in a real film grain boundaries are often much faster.", "definitions": "The migration barrier is the highest saddle of the lowest path found on which the guest can travel without end, over the defect's lowest form. The pair has to travel as a whole, so the vacancy must also get round the guest, or leave it and come back. A binding energy is positive where the two attract. The activation energies are the highest saddle over the lone guest on its site, with and without the cost of making the vacancy, and hold at low temperature while few guests are paired. But where a vacancy costs less than the binding energy, most guests on these sites are paired in equilibrium, so the one with equilibrium vacancies counts from the pair, and equals the migration barrier. Clusters aren't allowed for. A guest that prefers another sort of site has to pay that difference too. A removed host atom goes to a reservoir at either of two limits. Each is where the host meets that pure element (hexagonal close-packed Ti; diamond-cubic Si) or, if that comes first, where the other element's vacancies cost nothing. Each method has its own limits, which are named as in r²SCAN. These are outer bounds, which ignore antisites, the host's other compounds and any that the guest would form. A relaxation volume is by how much the defect would swell the crystal at a fixed shape (which the bulk modulus also assumes), and directions are on the conventional cell's three axes.", "known_errors": "Against measurements, the main method's activation energies with equilibrium vacancies, taken at a pure element's chemical potential or midway between the two and not at these records' narrower limits, were 51% off on average (2.25 eV, and at worst 101% too high, for Mo in MoSi₂) for 10 cases in TiC, ZrC, NbC, NiAl, MoSi₂, TiSi₂, CoSi₂ and TiN, and 9 were too high. That misses our mark for the values. The other functionals erred alike. The cell's size and the search's limits explain a part. The rest, which wasn't tested, is probably that real samples are off stoichiometry, and diffuse by clusters of defects or along boundaries. So diffusion in a real film may be many decades faster. The barrier wasn't checked apart from the other terms. In tests, a final mesh 1.6 times as dense moved 9 barriers by 0.01 eV on average (0.4% of their size, and 0.03 eV at most), and 21 vacancies' formation energies by 0.03 eV on average (1.4% of their size, and 0.13 eV at most). Cells of twice the size moved 14 barriers by 0.09 eV on average (3.0% of their size, and 0.39 eV at most), and 12 vacancies' formation energies by 0.07 eV on average (2.3% of their size, and 0.29 eV at most). VASP in our DFT code's place moved 7 barriers by 0.01 eV on average (0.3% of their size, and 0.02 eV at most), and 4 vacancies' formation energies by 0.01 eV on average (0.3% of their size, and 0.02 eV at most). The search can miss a lower path or form. Of 53 routes that a test searched again, twice as hard and with other potentials, 4 ended with a saddle or a resting form over 0.1 eV lower, and 2 with one that much higher, by up to 23% of the barrier. Binding energies are less sure in proportion. The denser mesh moved 7 of them by 0.03 eV on average (9% of their size, and 0.06 eV at most), and the larger cells moved 10 by 0.04 eV (10%, and 0.14 eV at most).", "host": {"name": "C49 TiSi₂", "structure": "ZrSi₂ type (C49)", "space_group": "Cmcm (63)", "r²SCAN lattice constants, Å": [3.527, 13.514, 3.565], "r²SCAN bulk modulus, GPa": 139, "supercell": "120 sites, at least 13.2 Å from their images", "formation energy, eV per atom": {"r²SCAN": -0.55, "PBEsol": -0.67, "RPBE": -0.52, "optB86b-vdW": -0.57}, "r²SCAN mean Bader charges, e": {"Ti": 1.25, "Si": -0.62}, "r²SCAN chemical potentials, in eV from the pure elements'": {"Ti-rich (where Si vacancies cost nothing)": {"Ti": -0.25, "Si": -0.71}, "Si-rich": {"Ti": -1.66, "Si": 0.0}}}, "values": {"migration barrier, eV": {"r²SCAN": 1.27, "PBEsol": 1.1, "RPBE": 1.1, "optB86b-vdW": 1.07}, "vacancy's formation energy, eV": {"against pure Si": {"r²SCAN": 0.71, "PBEsol": 1.14, "RPBE": 0.69, "optB86b-vdW": 0.88}, "Ti-rich (where Si vacancies cost nothing)": {"r²SCAN": 0.0, "PBEsol": 0.14, "RPBE": 0.0, "optB86b-vdW": 0.03}, "Si-rich": {"r²SCAN": 0.71, "PBEsol": 1.14, "RPBE": 0.69, "optB86b-vdW": 0.88}}, "activation energy with equilibrium vacancies, eV": {"Ti-rich (where Si vacancies cost nothing)": {"r²SCAN": 1.27, "PBEsol": 1.1, "RPBE": 1.1, "optB86b-vdW": 1.07}, "Si-rich": {"r²SCAN": 1.27, "PBEsol": 1.44, "RPBE": 1.1, "optB86b-vdW": 1.18}}, "binding energy of the lowest pair, eV": {"r²SCAN": 0.77, "PBEsol": 0.8, "RPBE": 0.71, "optB86b-vdW": 0.77}, "activation energy at a fixed concentration of vacancies, eV": {"r²SCAN": 0.5, "PBEsol": 0.3, "RPBE": 0.39, "optB86b-vdW": 0.3}, "the path's highest hop that moves the guest": {"in which": "the guest moves 1.95 Å", "its top over the lowest pair, eV": {"r²SCAN": 0.89, "PBEsol": 0.73, "RPBE": 0.7, "optB86b-vdW": 0.7}}, "directions": "That barrier is for travel within the (0 1 0) plane or any equivalent. A vacancy that goes further than 4.8 Å from the guest wasn't tried, and might open more directions at that barrier.", "migration barrier in all three dimensions (an upper bound), eV": {"r²SCAN": 2.7, "PBEsol": 2.66, "RPBE": 2.45, "optB86b-vdW": 2.55}, "agreement": "r²SCAN, PBEsol, RPBE and optB86b-vdW put the migration barrier from 1.07 to 1.27 eV, a spread of 16% of r²SCAN's value."}, "rates": {"about": "Each is log₁₀ of a rate in s⁻¹, as ν exp(−E/kT) with that functional's energy. ν is 5.6 THz, the frequency in a sine-shaped well of the limiting hop's r²SCAN height, length and mass. That leaves out the entropy and the number of equivalent hops, which can add two or more decades, and an error of 0.1 eV is 0.75 decades at 400 °C.", "one pair's passages over the highest saddle": {"100 °C": {"r²SCAN": -4.4, "PBEsol": -2.1, "RPBE": -2.1, "optB86b-vdW": -1.7}, "400 °C": {"r²SCAN": 3.2, "PBEsol": 4.5, "RPBE": 4.5, "optB86b-vdW": 4.7}, "800 °C": {"r²SCAN": 6.8, "PBEsol": 7.6, "RPBE": 7.6, "optB86b-vdW": 7.7}}}, "the lowest form, in r²SCAN": {"form": "The guest is on a site of Si, 0.38 Å from its centre. Empty site: Si (2.0 Å from the guest).", "guest's nearest atoms' distances, Å": {"Si": [2.56, 3.15, 3.28], "Ti": [2.63, 2.63, 2.7, 2.7, 2.85, 2.85]}, "guest's Bader charge, e": -0.88, "guest's Bader volume, Å³": 24.5, "guest's moment, μB": 0.0, "relaxation volume, Å³": 6.4, "atoms around the guest (x y z from it, Å)": "Si 0.00 1.46 2.11; Ti -1.86 -0.95 -1.59; Ti 1.87 -0.94 -1.59; Ti -1.84 1.95 0.33; Ti 1.84 1.95 0.33; Ti -1.78 -0.89 2.05; Ti 1.78 -0.88 2.05; Si 0.00 -0.04 -3.15; Si 0.00 -2.89 -1.55; Si -1.77 -2.87 0.25; Si 1.77 -2.87 0.24"}, "the highest saddle, in r²SCAN": {"on a hop in which": "an atom of Si moves 2.29 Å", "that atom's nearest atoms' distances, Å": {"Si": [2.47, 2.64, 2.71, 3.07, 3.11], "Ti": [2.48, 2.5, 3.04], "Sb": [2.82]}, "guest's nearest atoms' distances, Å": {"Si": [2.64, 2.66, 2.71, 2.82, 3.08, 3.12, 3.24, 3.24, 3.38], "Ti": [2.69, 2.71, 2.77, 2.77]}, "guest's Bader charge, e": -0.46, "guest's Bader volume, Å³": 20.9, "guest's moment, μB": 0.0, "relaxation volume, Å³": 6.3, "atoms around the guest (x y z from it, Å)": "Si 1.76 0.01 -1.96; Si -1.87 -0.01 1.89; Ti 1.71 2.07 -0.13; Ti -0.13 -2.10 1.70; Si -1.92 0.02 -1.92; Ti -0.09 -2.01 -1.90; Ti -1.88 2.03 -0.07; Si 1.16 -0.14 2.56; Si -0.06 2.55 1.74; Si 1.68 -2.62 -0.07; Si -0.10 2.64 -1.87; Si -1.89 -2.64 -0.09; Si 3.38 0.02 -0.03"}, "path": {"about": "Energies here are r²SCAN's with the quicker settings, over form A, which is the lowest with the final ones. These hops can be repeated without end, and each round advances the guest by 1.76 Å along [1 0 0] on average.", "forms": {"A": {"energy, eV": 0.0, "form": "The guest is on a site of Si, 0.38 Å from its centre. Empty site: Si (2.0 Å from the guest)."}, "B": {"energy, eV": 0.28, "form": "The guest is on a site of Si, 0.28 Å from its centre. Empty site: Si (2.2 Å from the guest)."}, "C": {"energy, eV": 0.98, "form": "The guest is on a site of Si, 0.02 Å from its centre. Empty site: Si (3.5 Å from the guest)."}}, "hops": [{"from": "B", "to": "C", "in which": "an atom of Si moves 2.29 Å", "top, eV": 1.25}, {"from": "C", "to": "B", "in which": "an atom of Si moves 2.29 Å", "top, eV": 1.25}, {"from": "B", "to": "B", "in which": "the guest moves 1.95 Å", "top, eV": 0.87}]}, "run_times": ["r²SCAN relaxation of the perfect supercell, in our DFT code (120 atoms): 64 s on 16 vCPUs (AMD EPYC).", "r²SCAN single points at the full cutoff, on the fine mesh with a search for lower electronic states, and on the coarse mesh, in our DFT code, 10 runs (119 to 120 atoms): 25 to 32 s each on one H100.", "single points in PBEsol, RPBE, optB86b-vdW, in our DFT code, 4 runs (119 to 120 atoms): 9 to 35 s each on one H100.", "relaxations of a reference crystal or molecule in each functional, in our DFT code, 8 runs (2 to 8 atoms): 5 to 69 s each on 8 vCPUs (AMD EPYC).", "a search for forms and paths with the learned potential PET-OMat-S 1.0, which only proposes structures (119 atoms): 393 s on 8 vCPUs (Intel Xeon).", "a stretch of the search for the lowest path, which is many r²SCAN relaxations and elastic bands, in our DFT code (119 atoms): 162 s on one H100.", "a search for single sites' forms with the learned potential PET-OMat-S 1.0, which only proposes structures, 2 runs (119 to 120 atoms): 163 to 196 s each on 4 vCPUs (AMD EPYC, Intel Xeon).", "r²SCAN relaxations of one site, in our DFT code, 2 runs (119 to 120 atoms): 120 to 323 s each on 8 vCPUs (AMD EPYC, AMD EPYC 9755)."]}